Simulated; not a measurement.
{"formula": "La4ZrN4", "space_group": "R-3m", "property": "Bader charges", "method": {"name": "r²SCAN+rVV10, with Bader's analysis of the density", "program": "our DFT code", "known_error": "In our tests on over 100 crystals, our DFT code's and VASP's mean charges of an element differed by 0.01 e in the median, and by about 0.3 e at most, in perchlorates, where our DFT code's match a calculation with all the electrons."}, "notes": ["Sites are numbered by element in the order of the structure's list, and are given only where an element's atoms differ by 0.05 e or more.", "A Bader charge is not an oxidation state: in a salt it's usually smaller, and in an alloy it also counts how the atoms share the space.", "Our own script averages the atoms' charges, and gives any maximum of the density on a bond between two like atoms of a non-metal or metalloid to those atoms.", "Electrons between the atoms, as in an electride, count as an atom's unless the density has a maximum there."], "structure": {"cell": {"a": 3.525, "c": 47.141}, "sites": [["La", "6c", 0, 0, 0.2088], ["La", "6c", 0, 0, 0.3939], ["Zr", "3a", 0, 0, 0], ["N", "6c", 0, 0, 0.0962], ["N", "6c", 0, 0, 0.3083]], "relaxed_in": "r²SCAN+rVV10", "starting_structure": "a calculated one, made by putting other elements into a structure from the Materials Project or the Crystallography Open Database and relaxing it with the learned potential PET-OMat"}, "values": {"mean_charges_e": {"La": 1.27, "Zr": 2.16, "N": -1.82}, "charges_of_unlike_sites_e": {"La1": 1.02, "La2": 1.53, "N1": -1.77, "N2": -1.86}, "mean_basin_volumes_Å3": {"La": 24.7, "Zr": 12.3, "N": 14.5}}, "ground_state": {"method": "r²SCAN+rVV10", "program": "our DFT code", "energy_above_hull_meV_per_atom": 57, "magnetic_order": "none"}, "run_times": {"this_property": ["Our DFT code, r²SCAN+rVV10 single point with Bader charges (9 atoms, 675 k-points): 9 s on 16 vCPUs (AMD EPYC)."]}}